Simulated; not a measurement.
{"formula": "CaMg(AsO4)F", "space_group": "C2/c", "property": "point defect", "of": {"defect": "Mn on Mg's site"}, "method": {"name": "DD-RSH-CAM supercell at one k-point, with the atoms held where r²SCAN left them after a search in PBEsol, and corrected for its size", "program": "VASP 6.6.1, with our DFT code for the band gap and the permittivities, and pydefect 0.10.1 for the correction", "known_error": "Only four levels of V to Ni in semiconductors were checked, which were 0.5 eV from measured ones on average and up to 1.2."}, "notes": ["Charges from +3 to −1 were calculated, in a supercell of 80 atoms whose images lie 10.0 Å apart. There, at one mean-value k-point, away from Γ, VASP relaxed 27 defect structures with PBEsol, and then, with r²SCAN, the best at each charge that the defect held. A relaxation stops, often at its first step in the second functional, once it is predicted to gain under 4 meV more in the first or 8 meV in the second, and that gain is counted. One that runs out of steps may have up to 50 meV left. The size correction (after Kumagai and Oba) uses a static permittivity of 7.9 to 15.1 by axis.", "Where Mn has a partly filled d or f shell, its levels are less sure, since its structures and spins are r²SCAN's, and a hybrid too can misplace such a shell.", "Only the nearest neighbours are listed, so longer bonds may be left out.", "In our tests on nine oxides of Zn, Cd or main-group metals, DD-RSH-CAM's gap was always wider than the measured one, by 0.7 eV on average. So this gap may be too wide, and levels may lie nearer one edge or both than is given.", "The remaining notes are on the crystal's structure and ground state.", "The gap in r²SCAN is typically 20 to 30% too narrow, by our tests."], "structure": {"cell": {"a": 6.698, "b": 8.944, "c": 7.066, "beta": 113.42}, "sites": [["Ca", "4e", 0, 0.3322, 0.25], ["Mg", "4a", 0, 0, 0], ["As", "4e", 0, 0.6787, 0.25], ["O", "8f", 0.1133, 0.2151, 0.6203], ["O", "8f", 0.179, 0.438, 0.9231], ["F", "4e", 0, 0.0818, 0.25]], "relaxed_in": "r²SCAN", "starting_structure": "a measured one from the Crystallography Open Database"}, "values": {"host_band_gap_eV": 8.84, "stable_charges": [2, 1, 0], "transition_levels": [{"charges": "+2/+1", "above_valence_band_eV": 1.4, "below_conduction_band_eV": 7.43}, {"charges": "+1/0", "above_valence_band_eV": 3.62, "below_conduction_band_eV": 5.22}]}, "ground_state": {"method": "r²SCAN", "program": "our DFT code", "energy_above_hull_meV_per_atom": 0, "magnetic_order": "none"}, "notes_on_the_results": {"notes": ["VASP then ran DD-RSH-CAM on five of the defect's structures and on the perfect cell, with the atoms held. Those are the states that were stable in r²SCAN or might become so, and the hybrid hasn't tested any other charge. The valence-band top is the perfect cell's highest level, moved by r²SCAN's step from its k-point to the true top, and the gap of 8.8 eV is DD-RSH-CAM's by our DFT code. DD-RSH-CAM's share of exact exchange falls from 100% at short range to 36% at long range, which is the inverse of the crystal's electronic permittivity, and is half way between at 0.3 Å.", "As the Fermi level rises through the gap, the defect's charge goes from +2 to +1, then 0. (+2/+1) lies 1.40 eV above the valence-band top and 7.43 eV below the conduction-band bottom. (+1/0) lies 3.62 eV above the valence-band top and 5.22 eV below the conduction-band bottom. No negative state was found to be stable in the gap.", "Counting from the valence-band top, the study from r²SCAN's energies, in HSE06's gap of 6.3 eV, has (+2/+1) at 1.80 eV; (+1/0) at 3.06 eV. That puts (+2/+1) 4.51 eV and (+1/0) 3.25 eV below HSE06's conduction-band bottom.", "At a charge of +2, with three unpaired electrons and 90% of the atoms' spin on one Mn, it has 2 F at 1.83 Å and 4 O at 1.89 to 1.92 Å, where Mg had 2 F at 1.91 Å and 4 O at 2.07 to 2.12 Å. At a charge of +1, with four unpaired electrons and 96% of the atoms' spin on one Mn, it has 4 O at 1.92 to 2.07 Å and 2 F at 1.97 Å, where Mg had 2 F at 1.91 Å and 4 O at 2.07 to 2.12 Å. At a charge of 0, with five unpaired electrons and 97% of the atoms' spin on one Mn, it has 2 F at 2.02 Å and 4 O at 2.13 to 2.18 Å, where Mg had 2 F at 1.91 Å and 4 O at 2.07 to 2.12 Å."]}, "run_times": {"this_property": ["Our DFT code, r²SCAN DFPT permittivity and Born charges with their ground state (16 atoms, 48 k-points, further k-points of its own for the field's response): 12 s on 16 vCPUs (AMD EPYC).", "Our DFT code, RPA@r²SCAN dielectric matrix at one q-point with its ground state (16 atoms, 3 k-points, 810 empty bands, 150 eV screening cutoff): 13 s on 16 vCPUs (AMD EPYC).", "Our DFT code, DD-RSH-CAM single point (16 atoms, 30 k-points): 40 s on 16 vCPUs (AMD EPYC).", "Our DFT code, r²SCAN single point (16 atoms, 48 k-points): 9 s on 4 vCPUs (AMD EPYC).", "Our DFT code, HSE06 single point (16 atoms, 30 k-points): 32 s on 16 vCPUs (AMD EPYC).", "Our DFT code, r²SCAN single point with band energies (16 atoms, 120 k-points, bands at 4 k-points): 16 s on 4 vCPUs (AMD EPYC).", "Our DFT code, r²SCAN DFPT Γ-point phonons, permittivity and Born charges with their ground state (16 atoms, 48 k-points, further k-points of its own for the field's response): 23 s on 16 vCPUs (AMD EPYC).", "pydefect, finite-size charge corrections, 31 runs: 2 to 4 s each on 4 vCPUs, summing to 69 s.", "Its runs, timed or not, include those on the perfect crystal, and the semilocal search for the defect's structures."]}}